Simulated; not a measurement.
{"formula": "CoSnF4", "space_group": "C2", "property": "magnetic ground state among collinear orders", "method": {"name": "r²SCAN+U (U = 2.3 eV on Co)", "program": "dft", "known_error": "On oxides and halides with a U in our tests, it told rightly whether a magnet has a net moment or is an antiferromagnet in 158 of 184, missed measured ordered moments by 0.3 μB on average, and gave an order to 10 of 11 that really have none. Its competing phases and elements may have used any of our builds. Put on one zero, their energies agreed within 0.13 meV per atom in nine of ten, but about one magnetic run in fifty ended in another state."}, "notes": ["The moments are spins alone, and a site's is that within a sphere whose radius is about 0.4 of its atom's shortest bond.", "A label such as Co1 counts that element's sites, in the structure's order.", "The values with spin–orbit coupling rest on a further run, with no atom moved and the spins started along c. All the others leave it out.", "In our tests on five chlorides and bromides, the gap in r²SCAN with a U was up to 1.5 eV too narrow. We have tested no fluoride, whose gap may be several eV too narrow."], "caution": "Some of these results are doubtful; see the notes after them.", "values": {"magnetic_order": "ferrimagnetic", "kind_of_order_is_decided_in_this_method": true, "net_moment_μB_per_formula_unit": 0.0, "site_moments_μB": {"Co1": 2.61, "Co2": -2.62}, "with_spin_orbit": {"sizes_of_spin_moments_μB": {"Co": 2.61}}, "without_it_on_the_same_k_points": {"sizes_of_spin_moments_μB": {"Co": 2.61}}, "list_of_orders": [{"order": "the ground state's order (spins opposed in all of the Co1–Co2 pairs at 3.59 Å, all at 3.85 Å and all at 6.40 Å)", "energy_meV_per_magnetic_atom": -10.0}, {"order": "spins opposed in all of the Co1–Co2 pairs at 3.59 Å, all at 3.85 Å and none at 6.40 Å", "energy_meV_per_magnetic_atom": -9.9}, {"order": "spins opposed in none of the Co1–Co2 pairs at 3.59 Å, all at 3.85 Å and half at 6.40 Å", "energy_meV_per_magnetic_atom": -6.2}, {"order": "spins opposed in half of the Co1–Co2 pairs at 3.59 Å, half at 3.85 Å and all at 6.40 Å", "energy_meV_per_magnetic_atom": -5.3}, {"order": "parallel spins", "energy_meV_per_magnetic_atom": 0}]}, "structure": {"cell": {"a": 13.467, "b": 5.591, "c": 4.905, "beta": 108.38}, "sites": [["Co", "2a", 0, 0, 0], ["Co", "2b", 0, 0.4687, 0.5], ["Sn", "4c", 0.2103, 0.6268, 0.2298], ["F", "4c", 0.0582, 0.7259, 0.2908], ["F", "4c", 0.0651, 0.2404, 0.2975], ["F", "4c", 0.1402, 0.4608, 0.8345], ["F", "4c", 0.1533, 0.9355, 0.9776]], "relaxed_in": "r²SCAN+U (U = 2.3 eV on Co)", "starting_structure": "a calculated one from the Alexandria database"}, "ground_state": {"method": "r²SCAN+U", "program": "dft", "energy_above_hull_meV_per_atom": 48}, "notes_on_the_results": {"notes": ["By their coarse meshes of k-points, the list's energies can be several meV off.", "Its opposed Co moments are equal, as in an antiferromagnet, and it counts as ferrimagnetic only because no symmetry relates their sites. Spins are opposed in all of the Co1–Co2 pairs at 3.59 Å and in all at 3.85 Å.", "This is the lowest state found from 11 collinear starts. The list's distances and energies, per Co, are from rougher runs with fewer k-points, on the structure relaxed from parallel spins. With the two compared states relaxed and with the full k-points, this state lies 10.2 meV per Co below parallel spins. The list leaves out further states, from −5.2 up.", "The electrons with a U may settle in several states, and this is the lowest that a search found in this cell."]}}